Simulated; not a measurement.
{"material": "amorphous SiO₂/largely crystalline HfO₂ with an oxide layer of 50% La and 50% Pm", "family": "dipole layers between amorphous silica and largely crystalline hafnia", "design": {"dopant": "La", "codopant": "Pm", "share": 50}, "added_cations_1e14_per_cm2": {"La": 3.63, "Pm": 3.63}, "method": "Learned potentials made this structure. NEP89 quenched the two films, and PET-MAD relaxed them, and then, with every mass set to 25 u, melted the middle of the stack at 5000 K, held it at 3200 K for 4.5 ps, cooled it to 1400 K in 9 ps and then to 100 K, and relaxed it. r²SCAN in our DFT code at 500 eV (PAW, Γ point, dipole correction) then relaxed it for up to 12 steps, towards 0.12 eV/Å. Atoms tagged 0 stayed where the potentials put them, and those tagged 2 moved as one body. The undoped stacks' and crystalline oxides' values were calculated beforehand in our DFT code, with the same PAW files. A threshold shift is the vacuum step of a blank, which is the same stack with a layer of HfO₂, less this stack's. The learned potential is poor for open 4f shells, so it melted La in place of Pm, and only the DFT relaxation tells the two apart. There Pm is trivalent, with its 4f electrons held in the core, so their levels are left out of the gap.", "check_against_measurements": "This method missed its check: for six elements, differences between mean shifts were 0.32 V off, where 0.25 was allowed and predicting no change gives 0.44. That supports a large change's direction, and not its size. The other quantities are unchecked. No measured shift was compared for Pm.", "limits": "There is no silicon channel, gate metal or fixed charge, and the layer was put at the interface by hand. The potentials have no explicit long-range electrostatics. PET-MAD's energies favour large dipoles more than r²SCAN's do, so it probably exaggerates differences between layers. The slab's free faces can set its gap. The melt's height is fixed by an assumed volume for each oxide, which the added thickness mostly repeats.", "note": "This is one small glass. Its step scatters from glass to glass by 0.6 to 1.2 V, depending on the layer, so only the mean of many is a prediction. A state's shares are as our DFT code divides it among the atoms, and another division would give other shares.", "caution": "Some of these results are doubtful; see the notes after them.", "zero_of_the_shifts": "The blank only adds HfO₂ to HfO₂, which should shift nothing, yet its vacuum step lies 0.26 ± 0.05 V from that of the stack with no layer, for an unknown cause. So the zero of these shifts is unsure by about that much, and those from the blank were mostly more negative than the measured ones.", "threshold_shift_of_all_cells_V": {"mean": -0.675, "standard_error": 0.064, "cells": 128, "mean_from_the_stack_with_no_layer": -0.411}, "r2SCAN": {"vacuum_step_hafnia_less_silica_eV": -1.583, "slab_gap_eV": 3.701, "highest_filled_state_shares": {"Si": 0.01, "O": 0.94, "Hf": 0.02, "Pm": 0.02, "La": 0.01}, "lowest_empty_state_shares": {"Si": 0.0, "O": 0.42, "Hf": 0.45, "Pm": 0.0, "La": 0.13}, "threshold_shift_V": -0.391, "largest_force_left_eV_per_angstrom": 0.063, "dopants": {"La": {"effective_coordination_number": 5.8, "oxygen_bond_angstrom": 2.481, "share_of_its_oxygens_on_Si": 0.48, "share_of_its_oxygens_on_Hf": 0.64}, "Pm": {"effective_coordination_number": 5.4, "oxygen_bond_angstrom": 2.396, "share_of_its_oxygens_on_Si": 0.74, "share_of_its_oxygens_on_Hf": 0.47}}, "Si_O_Si_bridges": 37, "oxygens_on_one_Si": 22, "O_O_bonds": 0}, "structure_from_the_learned_potentials": {"cell_angstrom": [10.5, 10.5, 30.0], "elements": "Si Si O O O Si O Si Si O O Si O O Si O O O O O O Si O O Si Si Si Si O O O Si O O O O Si O Si O O O O O Si O O O Si O O Si O Si O O Si O O O Si O Si O O O O O Si O Si O O O O Hf O Hf O Hf O O Hf O Hf Hf O O Hf O O O Hf O Hf O Hf O O O Hf O Hf O Hf Hf O Hf O O O O O O O O O O O O Hf O O O O Hf Hf O O Hf O O O Hf Hf Hf O Hf O O Hf O O O O Pm Pm O O La O Pm O O La O O O O La O Pm O La", "tags": "01101100010001111011011010111101100111011111110010010011101000001100010021211111222212222112121221111122111221211121212122121212122221222111221111111111111111111111", "positions_angstrom": [[5.265, 9.789, 6.449], [7.504, 5.82, 9.507], [1.384, 4.587, 13.21], [4.364, 3.748, 6.853], [8.522, 5.093, 10.548], [4.744, 5.477, 17.119], [2.082, 4.79, 7.504], [4.171, 7.804, 8.462], [0.012, 1.104, 7.176], [3.298, 9.374, 12.144], [4.382, 6.175, 8.181], [0.307, 8.926, 6.184], [2.952, 1.602, 7.659], [9.66, 5.433, 14.902], [10.479, 8.021, 11.242], [9.881, 3.102, 11.416], [6.727, 1.323, 13.225], [5.263, 8.869, 7.826], [1.955, 1.182, 12.69], [5.54, 6.881, 17.471], [6.665, 4.502, 8.974], [2.926, 8.062, 11.215], [1.796, 2.929, 9.389], [0.81, 10.486, 6.287], [5.6, 8.215, 16.446], [8.231, 9.89, 6.421], [1.528, 6.149, 12.861], [6.906, 7.637, 11.888], [9.385, 9.531, 20.758], [5.865, 4.407, 16.581], [0.596, 0.721, 8.674], [9.316, 3.754, 10.069], [0.94, 9.048, 18.828], [3.448, 6.298, 5.813], [4.139, 8.991, 5.523], [4.522, 1.091, 12.041], [3.033, 0.485, 11.765], [8.188, 2.624, 9.502], [2.056, 1.378, 8.992], [2.831, 6.638, 11.992], [9.416, 8.13, 10.016], [5.481, 7.385, 12.664], [6.749, 6.95, 10.379], [7.68, 4.034, 13.453], [6.816, 3.372, 17.423], [4.777, 3.366, 13.402], [1.498, 8.148, 5.393], [10.365, 4.466, 8.98], [0.981, 9.737, 17.296], [6.758, 9.815, 5.762], [2.825, 8.132, 7.604], [6.567, 3.033, 9.617], [8.307, 6.558, 8.273], [2.994, 7.885, 5.996], [4.006, 8.033, 10.028], [2.766, 0.545, 10.159], [5.605, 2.267, 12.54], [8.932, 0.849, 6.812], [10.066, 9.034, 12.411], [9.318, 9.075, 5.495], [3.603, 5.219, 7.074], [0.397, 2.699, 7.065], [4.455, 2.186, 7.46], [5.073, 0.924, 6.623], [6.18, 2.959, 11.172], [1.497, 7.096, 14.166], [5.297, 2.321, 8.859], [10.45, 8.149, 7.602], [1.056, 3.74, 8.174], [7.158, 9.242, 11.954], [9.045, 8.014, 8.432], [8.076, 9.159, 7.854], [2.072, 5.698, 24.547], [2.214, 0.22, 17.064], [9.067, 5.697, 24.544], [7.202, 3.01, 20.518], [4.167, 0.739, 14.934], [3.719, 5.397, 20.452], [0.266, 4.398, 18.786], [4.163, 0.808, 16.841], [9.06, 2.888, 24.603], [2.066, 0.447, 24.553], [0.318, 1.739, 24.181], [0.322, 0.485, 22.598], [9.587, 4.146, 13.237], [9.074, 9.576, 23.084], [9.072, 0.448, 24.555], [0.317, 3.212, 22.795], [3.819, 6.987, 24.18], [8.31, 3.558, 16.784], [5.515, 4.523, 20.992], [5.569, 8.137, 24.607], [9.989, 5.046, 16.814], [5.565, 0.447, 24.54], [2.449, 7.189, 15.973], [7.327, 0.48, 22.597], [2.07, 4.325, 23.076], [5.52, 1.758, 20.422], [9.981, 2.398, 14.011], [2.048, 4.374, 20.992], [9.451, 8.297, 18.933], [10.019, 10.463, 17.597], [9.064, 4.322, 23.078], [7.305, 5.734, 22.597], [0.213, 5.409, 20.471], [3.594, 1.11, 20.515], [3.915, 5.688, 15.75], [5.562, 4.327, 23.08], [2.072, 2.889, 24.604], [9.022, 4.071, 20.992], [2.069, 8.139, 24.605], [4.458, 7.209, 20.173], [4.199, 10.498, 19.0], [2.279, 9.996, 20.88], [7.324, 8.458, 22.795], [6.94, 4.037, 18.889], [5.564, 5.695, 24.558], [7.54, 8.824, 18.912], [3.807, 0.478, 22.592], [2.989, 7.902, 17.762], [5.57, 9.569, 23.076], [5.562, 2.887, 24.604], [1.856, 6.742, 20.196], [3.82, 8.454, 22.787], [3.837, 4.908, 18.398], [3.814, 1.738, 24.173], [2.006, 3.566, 17.844], [3.816, 3.202, 22.779], [0.596, 2.994, 16.584], [7.318, 6.987, 24.182], [0.322, 8.458, 22.785], [0.324, 5.735, 22.592], [7.312, 3.207, 22.785], [6.37, 0.014, 19.258], [0.322, 6.991, 24.175], [2.071, 9.575, 23.078], [3.823, 5.731, 22.596], [2.84, 8.379, 19.609], [2.282, 2.169, 19.436], [6.186, 1.846, 17.42], [7.315, 1.741, 24.176], [9.074, 8.137, 24.607], [7.998, 1.367, 19.67], [8.813, 10.257, 14.528], [4.236, 8.314, 15.504], [9.176, 1.5, 15.958], [8.904, 0.621, 12.433], [5.836, 9.48, 20.888], [5.704, 9.693, 17.192], [2.566, 2.708, 14.306], [0.174, 6.524, 11.959], [6.105, 5.472, 13.998], [1.447, 8.362, 10.617], [3.39, 2.684, 16.692], [6.767, 7.238, 20.573], [0.856, 8.633, 16.133], [1.499, 5.482, 16.754], [7.952, 6.844, 12.864], [9.262, 6.807, 20.201], [10.436, 0.814, 20.176], [9.448, 6.883, 17.446], [9.31, 7.968, 14.549], [6.795, 7.972, 15.368], [5.463, 9.651, 13.661]]}, "structure_after_r2SCAN": {"cell_angstrom": [10.5, 10.5, 30.0], "elements": "Si Si O O O Si O Si Si O O Si O O Si O O O O O O Si O O Si Si Si Si O O O Si O O O O Si O Si O O O O O Si O O O Si O O Si O Si O O Si O O O Si O Si O O O O O Si O Si O O O O Hf O Hf O Hf O O Hf O Hf Hf O O Hf O O O Hf O Hf O Hf O O O Hf O Hf O Hf Hf O Hf O O O O O O O O O O O O Hf O O O O Hf Hf O O Hf O O O Hf Hf Hf O Hf O O Hf O O O O Pm Pm O O La O Pm O O La O O O O La O Pm O La", "tags": "01101100010001111011011010111101100111011111110010010011101000001100010021211111222212222112121221111122111221211121212122121212122221222111221111111111111111111111", "positions_angstrom": [[5.265, 9.789, 6.449], [7.512, 5.811, 9.506], [1.324, 4.639, 13.108], [4.364, 3.748, 6.853], [8.53, 5.059, 10.541], [4.663, 5.527, 16.97], [2.082, 4.79, 7.504], [4.171, 7.804, 8.462], [0.012, 1.104, 7.176], [3.358, 9.448, 12.132], [4.382, 6.175, 8.181], [0.307, 8.926, 6.184], [2.952, 1.602, 7.659], [9.584, 5.488, 14.76], [10.479, 8.108, 11.214], [9.826, 3.02, 11.351], [6.759, 1.405, 13.236], [5.263, 8.869, 7.826], [1.971, 1.252, 12.626], [5.443, 6.928, 17.377], [6.665, 4.502, 8.974], [2.932, 8.137, 11.218], [1.793, 2.927, 9.389], [0.81, 10.486, 6.287], [5.543, 8.244, 16.336], [8.231, 9.89, 6.421], [1.454, 6.204, 12.78], [6.926, 7.709, 11.842], [9.274, 9.639, 20.604], [5.808, 4.488, 16.409], [0.596, 0.721, 8.674], [9.301, 3.715, 10.013], [0.814, 9.154, 18.669], [3.448, 6.298, 5.813], [4.139, 8.991, 5.523], [4.545, 1.211, 12.046], [3.082, 0.554, 11.743], [8.194, 2.615, 9.38], [2.056, 1.378, 8.992], [2.806, 6.716, 11.999], [9.411, 8.191, 10.001], [5.499, 7.452, 12.612], [6.778, 6.965, 10.365], [7.591, 4.164, 13.315], [6.74, 3.439, 17.265], [4.845, 3.514, 13.34], [1.498, 8.148, 5.393], [10.365, 4.466, 8.98], [0.89, 9.85, 17.136], [6.758, 9.815, 5.762], [2.825, 8.132, 7.604], [6.589, 3.02, 9.57], [8.307, 6.558, 8.273], [2.994, 7.885, 5.996], [4.001, 8.056, 10.023], [2.816, 0.568, 10.14], [5.672, 2.372, 12.528], [8.932, 0.849, 6.812], [10.041, 9.094, 12.4], [9.318, 9.075, 5.495], [3.603, 5.219, 7.074], [0.397, 2.699, 7.065], [4.455, 2.186, 7.46], [5.073, 0.924, 6.623], [6.274, 2.947, 11.133], [1.336, 7.155, 14.082], [5.297, 2.321, 8.859], [10.45, 8.149, 7.602], [1.056, 3.74, 8.174], [7.164, 9.32, 11.869], [9.045, 8.014, 8.432], [8.076, 9.159, 7.854], [1.947, 5.826, 24.381], [2.15, 0.299, 16.92], [8.942, 5.826, 24.378], [7.073, 3.112, 20.362], [4.151, 0.819, 14.824], [3.598, 5.501, 20.283], [0.162, 4.461, 18.633], [4.089, 0.899, 16.718], [8.936, 3.016, 24.437], [1.941, 0.575, 24.387], [0.193, 1.867, 24.015], [0.197, 0.614, 22.432], [9.482, 4.181, 13.109], [8.949, 9.705, 22.918], [8.947, 0.577, 24.389], [0.193, 3.34, 22.629], [3.694, 7.116, 24.014], [8.237, 3.586, 16.641], [5.396, 4.647, 20.824], [5.444, 8.266, 24.441], [9.907, 5.114, 16.652], [5.44, 0.575, 24.374], [2.376, 7.274, 15.836], [7.202, 0.608, 22.431], [1.945, 4.453, 22.91], [5.408, 1.865, 20.279], [9.8, 2.411, 13.885], [1.926, 4.477, 20.836], [9.355, 8.368, 18.757], [9.966, 10.646, 17.42], [8.94, 4.451, 22.912], [7.18, 5.862, 22.432], [0.093, 5.485, 20.297], [3.492, 1.198, 20.339], [3.84, 5.751, 15.602], [5.437, 4.456, 22.914], [1.947, 3.018, 24.438], [8.906, 4.176, 20.832], [1.944, 8.268, 24.44], [4.33, 7.311, 20.016], [4.119, 10.592, 18.839], [2.167, 10.098, 20.722], [7.199, 8.586, 22.629], [6.842, 4.123, 18.725], [5.44, 5.824, 24.392], [7.453, 8.913, 18.765], [3.682, 0.606, 22.426], [2.866, 7.998, 17.62], [5.445, 9.697, 22.91], [5.437, 3.016, 24.438], [1.73, 6.832, 20.017], [3.695, 8.582, 22.621], [3.758, 4.97, 18.247], [3.689, 1.866, 24.008], [1.904, 3.643, 17.667], [3.691, 3.33, 22.613], [0.496, 3.076, 16.419], [7.194, 7.115, 24.016], [0.197, 8.586, 22.619], [0.199, 5.863, 22.427], [7.187, 3.336, 22.619], [6.288, 0.11, 19.103], [0.197, 7.12, 24.01], [1.946, 9.704, 22.912], [3.699, 5.859, 22.43], [2.715, 8.473, 19.456], [2.188, 2.258, 19.277], [6.099, 1.922, 17.288], [7.19, 1.869, 24.01], [8.949, 8.266, 24.441], [7.887, 1.473, 19.522], [8.715, 10.272, 14.522], [4.187, 8.346, 15.385], [9.124, 1.597, 15.83], [8.861, 0.625, 12.47], [5.721, 9.585, 20.727], [5.642, 9.743, 17.036], [2.653, 2.831, 14.14], [0.152, 6.579, 11.833], [6.118, 5.645, 13.958], [1.456, 8.48, 10.632], [3.315, 2.765, 16.546], [6.652, 7.34, 20.401], [0.753, 8.728, 15.991], [1.424, 5.563, 16.626], [7.967, 6.947, 12.841], [9.151, 6.899, 20.025], [10.321, 0.921, 19.994], [9.367, 6.963, 17.268], [9.303, 8.041, 14.469], [6.752, 7.927, 15.29], [5.51, 9.736, 13.625]]}, "notes_on_the_results": {"known_limit": "Where our DFT code holds a lanthanide's 4f shell in the core, it uses pslibrary's PAW files with an added f projector. That projector was set by agreement with VASP, so a repeat in VASP isn't wholly independent. "}, "run_times": ["melt and quench of 2 cells with the learned potential PET-MAD, 64 runs (164 atoms): 2,078 to 4,706 s each on 4 vCPUs (AMD EPYC, Intel Xeon).", "r²SCAN relaxation in our DFT code, 128 runs (164 atoms): 149 to 1,070 s each on 16 vCPUs (AMD EPYC, Intel Xeon).", "HSE06 single point in our DFT code, 4 runs (164 atoms): 526 to 915 s each on 16 vCPUs (AMD EPYC, Intel Xeon)."]}